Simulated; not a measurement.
{"formula": "CsK2Br3", "space_group": "P-3m1", "property": "refractive index and optical absorption", "method": {"name": "r²SCAN+rVV10 by independent particles, moved to HSE06's gap, without excitons, local fields, phonons or spin–orbit coupling", "program": "dft", "known_error": "In our tests on 54 crystals with direct gaps over 1.2 eV, it missed the refractive index measured below the gap by 3% on average, while Abbe numbers were about a quarter too high, and absorption near the edge was often only half the measured."}, "notes": ["The onsets rest on HSE06's gap, which is too narrow in such halides, and leave out excitons, which lower a real edge and so take back part of that error. In our tests on five, that gap lay from 1.5 eV under the measured edge of absorption to 0.3 above it.", "The remaining notes are on the crystal's structure and ground state.", "The gap of a halide in r²SCAN+rVV10 is typically 25 to 35% too narrow, by our tests."], "caution": "Some of these results are doubtful; see the notes after them.", "values": {"refractive_index_at_long_wavelengths": 1.62, "electronic_permittivity": 2.63, "refractive_index_at_589_nm": 1.65, "refractive_index_at_589_nm_by_polarisation": {"across c": 1.64, "along c": 1.65}, "birefringence_at_long_wavelengths": 0.004, "birefringence_at_589_nm": 0.005, "abbe_number": 38, "onset_of_direct_absorption_at_1_per_μm_eV": 5.58, "onset_above_band_gap_eV": 0.03, "onset_of_direct_absorption_at_10_per_μm_eV": 6.39, "direct_absorption_at_589_nm_per_μm": 0, "efficiency_of_an_ideal_solar_cell_0.5_μm_thick_by_direct_absorption_percent": 0.0}, "structure": {"cell": {"a": 4.749, "c": 11.861}, "sites": [["Cs", "1a", 0, 0, 0], ["K", "2d", "1/3", "2/3", 0.3459], ["Br", "1b", 0, 0, 0.5], ["Br", "2d", "1/3", "2/3", 0.8078]], "relaxed_in": "r²SCAN+rVV10", "starting_structure": "a calculated one from the Open Quantum Materials Database"}, "ground_state": {"method": "r²SCAN+rVV10", "program": "dft", "energy_above_hull_meV_per_atom": 22, "magnetic_order": "none"}, "notes_on_the_results": {"notes": ["Every transition is moved up by 0.66 eV, which makes the least direct gap 5.55 eV, as in HSE06. That is also its band gap.", "The transition across r²SCAN+rVV10's least direct gap, at Γ, is allowed: its Kane energy 2|p|²/m is 2.45 eV, as a mean over polarisations (0.00 across c and 7.3 along c). Another strong transition lies only 0.03 eV higher, and isn't counted.", "The polarisations' onsets lie close together: their spread, from where one reaches 1 per μm to where all do, is 0.04 eV.", "Up to 13 eV, the mean ε₂, smoothed by 0.1 eV, has peaks of 4.2 at 8.4 eV, 3.7 at 9.9 eV and 3.4 at 10.7 eV.", "Spin–orbit coupling, which is left out, narrows the least direct gap by 0.17 eV, and may move the onsets by as much.", "The remaining notes are on the crystal's structure and ground state.", "Learned potentials relaxed some other structures of this formula and put them higher, and DFT didn't calculate them, so one may still be lower."]}, "run_times": {"this_property": ["HSE06 single point with band energies (6 atoms, 36 k-points, bands at 3 k-points): 20 s on 16 vCPUs (Intel Xeon).", "r²SCAN+rVV10 single point with independent-particle optics (6 atoms, 72 k-points, 64 bands, k·p interpolation between the k-points): 30 s on 4 vCPUs (Intel Xeon).", "r²SCAN+rVV10 single point with independent-particle optics (6 atoms, 72 k-points, 1 k-point for the optics, 22 empty bands): 28 s on 4 vCPUs (Intel Xeon).", "Together these used 9.2 vCPU-minutes."]}}